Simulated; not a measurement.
{"formula": "Sc5Ge4", "space_group": "Pnma", "property": "dilute substitutional solute", "of": {"solute": "Ca"}, "method": {"name": "r²SCAN supercell, relaxed in a fixed cell and corrected for its strain", "program": "dft", "known_error": "In pure non-magnetic metals, plain r²SCAN missed 22 measured heats of solution by 0.13 eV on average and up to 0.5, 32 changes of volume by 0.6 Å³ and up to 3.8, with transition metals' the worst, and 18 bindings with a vacancy by 0.07 eV and up to 0.2, and all three heats at saturation were 0.3 to 0.7 eV too high; no compound was checked."}, "notes": ["One atom of Ca took the place of one of Sc or Ge in a supercell of 72 atoms that repeats every 10.2 Å, and the atoms were relaxed in the fixed cell. Each of six unlike sites was calculated.", "An element's sites are numbered in the order in which the structure lists them."], "values": {"replaces": "Sc", "site": ["Sc", "8d", 0.0332, 0.1009, 0.6762], "heat_of_solution_from_its_element_eV": -0.64, "chemical_potential_of_the_replaced_atom_for_that_heat_from_its_element_eV": -1.18, "heat_of_solution_at_saturation_eV": 0.35, "change_of_volume_Å3_per_solute_atom": 6.2}, "structure": {"cell": {"a": 7.162, "b": 13.773, "c": 7.228}, "sites": [["Sc", "4c", 0.2128, 0.25, 0.0025], ["Sc", "8d", 0.0332, 0.1009, 0.6762], ["Sc", "8d", 0.1204, 0.6191, 0.8384], ["Ge", "4c", 0.08, 0.25, 0.3801], ["Ge", "4c", 0.3406, 0.25, 0.6412], ["Ge", "8d", 0.2199, 0.0434, 0.0312]], "relaxed_in": "r²SCAN", "starting_structure": "a calculated one from the Materials Project"}, "ground_state": {"method": "r²SCAN", "program": "dft", "energy_above_hull_meV_per_atom": 0, "magnetic_order": "none"}, "notes_on_the_results": {"notes": ["Its heat of solution on Sc2 is −0.64 eV, counted from fcc Ca (space group Fm-3m), so dissolving it gives off heat. That is for the growth of the host that favours the solute most, with a chemical potential, counted from the element at 0 K, of −1.18 eV for Sc, in equilibrium with solid ScGe from the Materials Project. The heat would be −0.06 eV on Sc3, −0.04 eV on Sc1, 2.62 eV on Ge1, 2.66 eV on Ge3 and 3.29 eV on Ge2, in the growth that favours each. So those differences needn't be site preferences. The Ca prefers the site of Sc2 to that of Ge1 by 3.53 eV where the host is grown poorest in Sc, and the site of Sc2 to that of Ge1 by 3.05 eV where it is poorest in Ge. At saturation the heat on Sc2 is 0.35 eV, with chemical potentials, counted from the elements at 0 K, of −0.79 eV for Ca and −0.97 eV for Sc, in equilibrium with solid Ca₂Sc₃Ge₄ (structure by analogy). That heat depends on how stable solid Ca₂Sc₃Ge₄ really is, for which only a predicted structure was used. The higher the heat at saturation, the less dissolves.", "With the Ca on Sc2, relaxing moves the nearest atoms: 6 Ge by 0.01 to 0.20 Å outwards; 2 Sc by 0.03 Å outwards. The Ca ends 0.14 Å off the site, and as nearest neighbours has 7 Ge at 2.92 to 3.32 Å and 3 Sc at 3.25 to 3.46 Å. By the cell's stress and the host's bulk modulus, each atom of Ca would swell the crystal by 6.2 Å³, or 31% of a mean atom's volume. This state has no moments, and no run started with one on the solute.", "On Sc3 the Ca would change the volume by +10.2 Å³, and has 6 Ge at 2.81 to 2.96 Å and 3 Sc at 3.25 to 3.30 Å. On Sc1 it would change the volume by +6.7 Å³, and has 6 Ge at 2.85 to 2.98 Å and 8 Sc at 3.21 to 3.41 Å. On Ge1 it would change the volume by +20.6 Å³, ends 1.02 Å off the site, and has 2 Ge at 2.74 to 3.21 Å and 4 Sc at 2.85 to 3.06 Å. On Ge3 it would change the volume by +20.0 Å³, ends 0.54 Å off the site, and has 5 Sc at 2.76 to 3.30 Å and 1 Ge at 3.02 Å.", "No site between the atoms was calculated. Each cell was relaxed again after the Ca had been pushed 0.3 Å off its place, so that no symmetry could hold it. That lowered the cell's energy by 0.07 eV for the lone Ca on Ge1, and the results above are for that form. A lower form may still have been missed. Zero-point motion and the entropy of vibrations are left out."]}, "run_times": {"this_property": ["Choice of a supercell: 2 s on 16 vCPUs (AMD EPYC).", "r²SCAN single point (36 atoms, 216 k-points): 61 s on 16 vCPUs (AMD EPYC).", "r²SCAN single point, 16 runs: from 40 s (36 atoms, 216 k-points) to 6.2 min (72 atoms, 108 k-points) on 16 vCPUs (AMD EPYC), summing to 62 min.", "r²SCAN relaxation in a fixed cell, 19 runs (72 atoms, 16 k-points): from 50 s (4 steps) to 3.3 min (8 steps) on 16 vCPUs (AMD EPYC), summing to 34 min.", "Together these used 26 vCPU-hours.", "Its runs, timed or not, include those on the perfect crystal, but not any shared ones behind its elements' energies and its competing phases."]}}